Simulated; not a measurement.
{"material": "amorphous SiO₂/largely crystalline HfO₂ with an oxide layer of 75% Ge and 25% Nb", "family": "dipole layers between amorphous silica and largely crystalline hafnia", "design": {"dopant": "Nb", "codopant": "Ge", "share": 75}, "added_cations_1e14_per_cm2": {"Ge": 5.44, "Nb": 1.81}, "method": "Learned potentials made this structure. NEP89 quenched the two films, and PET-MAD relaxed them, and then, with every mass set to 25 u, melted the middle of the stack at 5000 K, held it at 3200 K for 4.5 ps, cooled it to 1400 K in 9 ps and then to 100 K, and relaxed it. r²SCAN at 500 eV (PAW, Γ point, dipole correction) then relaxed it for up to 12 steps, towards 0.12 eV/Å. Atoms tagged 0 stayed where the potentials put them, and those tagged 2 moved as one body. The undoped stacks' and crystalline oxides' values were calculated beforehand in the DFT code, with the same PAW files. A threshold shift is the vacuum step of a blank, which is the same stack with a layer of HfO₂, less this stack's.", "check_against_measurements": "This method missed its check: for six elements, differences between mean shifts were 0.32 V off, where 0.25 was allowed and predicting no change gives 0.44. That supports a large change's direction, and not its size. The other quantities are unchecked. No measured shift was compared for Ge. No measured shift was compared for Nb.", "limits": "There is no silicon channel, gate metal or fixed charge, and the layer was put at the interface by hand. The potentials have no explicit long-range electrostatics. PET-MAD's energies favour large dipoles more than r²SCAN's do, so it probably exaggerates differences between layers. The slab's free faces can set its gap. The melt's height is fixed by an assumed volume for each oxide, which the added thickness mostly repeats.", "note": "This is one small glass. Its step scatters from glass to glass by 0.6 to 1.2 V, depending on the layer, so only the mean of many is a prediction. A state's shares are as the DFT code divides it among the atoms, and another division would give other shares.", "zero_of_the_shifts": "The blank only adds HfO₂ to HfO₂, which should shift nothing, yet its vacuum step lies 0.26 ± 0.05 V from that of the stack with no layer, for an unknown cause. So the zero of these shifts is unsure by about that much, and those from the blank were mostly more negative than the measured ones. This layer's mean shift is negative from the blank and positive from the stack with no layer, so the calculation doesn't show which way it moves a threshold.", "threshold_shift_of_all_cells_V": {"mean": -0.084, "standard_error": 0.078, "cells": 128, "mean_from_the_stack_with_no_layer": 0.18}, "r2SCAN": {"vacuum_step_hafnia_less_silica_eV": -1.106, "slab_gap_eV": 3.638, "highest_filled_state_shares": {"Si": 0.01, "O": 0.96, "Hf": 0.03, "Nb": 0.0, "Ge": 0.01}, "lowest_empty_state_shares": {"Si": 0.03, "O": 0.34, "Hf": 0.0, "Nb": 0.62, "Ge": 0.01}, "threshold_shift_V": 0.145, "largest_force_left_eV_per_angstrom": 0.053, "dopants": {"Ge": {"effective_coordination_number": 4.17, "oxygen_bond_angstrom": 1.784, "share_of_its_oxygens_on_Si": 0.29, "share_of_its_oxygens_on_Hf": 0.38}, "Nb": {"effective_coordination_number": 4.29, "oxygen_bond_angstrom": 1.884, "share_of_its_oxygens_on_Si": 0.33, "share_of_its_oxygens_on_Hf": 0.33}}, "Si_O_Si_bridges": 43, "oxygens_on_one_Si": 10, "O_O_bonds": 0}, "structure_from_the_learned_potentials": {"cell_angstrom": [10.5, 10.5, 29.0], "elements": "Si O Si O O Si Si O Si O O O O Si O Si O O O O Si O Si O O Si Si Si O O O O Si O O Si O O O Si O O O Si O Si O O O O O O O Si Si O O O O O O O Si Si Si O Si O O Si O O Hf Hf Hf Hf Hf O O O Hf Hf O Hf Hf O O O O O O Hf O O O O O O Hf Hf O Hf O O O O O O Hf O O O Hf O Hf O Hf Hf O O O O O Hf O Hf O O O O O Hf Hf O Hf Hf O O O O O O O O O O Nb O Ge O O Ge Ge O O O O Ge O O Nb O O O O O O Ge Ge", "tags": "1111001010010000000001011110000101010010101000101011001100011111111100112221222221112211211212121111121211121212221211212212121212211221211121221111111111111111111111111", "positions_angstrom": [[7.894, 5.16, 8.628], [2.59, 1.924, 11.763], [10.332, 9.413, 13.33], [0.082, 7.888, 12.688], [0.617, 8.298, 5.59], [5.634, 7.336, 8.27], [3.506, 2.233, 13.059], [6.863, 6.361, 8.72], [8.893, 9.723, 10.8], [8.092, 10.269, 7.666], [0.619, 5.64, 5.725], [4.911, 8.027, 9.532], [3.835, 1.949, 5.099], [0.667, 4.243, 6.555], [4.625, 6.351, 7.444], [8.202, 0.136, 6.071], [4.425, 3.103, 7.341], [7.179, 9.641, 5.26], [0.771, 4.534, 8.154], [8.822, 2.155, 8.3], [4.677, 1.736, 8.179], [5.048, 2.412, 12.502], [8.435, 2.931, 6.933], [2.283, 8.603, 9.836], [3.486, 0.935, 14.01], [1.935, 4.879, 13.983], [2.943, 1.094, 10.449], [1.352, 7.004, 6.186], [7.817, 1.752, 5.948], [5.42, 7.312, 5.098], [9.778, 3.491, 6.233], [10.107, 9.155, 9.866], [3.579, 0.453, 5.742], [5.686, 2.998, 14.962], [2.006, 3.444, 6.123], [3.79, 8.749, 10.485], [9.753, 10.49, 5.591], [1.272, 7.04, 7.819], [1.115, 5.408, 12.678], [5.799, 8.831, 5.664], [3.954, 10.335, 10.704], [2.869, 7.014, 5.637], [6.237, 0.985, 19.996], [7.788, 0.97, 8.714], [6.238, 1.427, 8.503], [0.658, 9.84, 6.087], [7.921, 4.382, 10.063], [2.009, 0.063, 5.533], [9.079, 5.824, 11.95], [0.725, 9.852, 7.696], [8.1, 0.494, 10.2], [1.194, 10.191, 13.675], [3.978, 0.544, 7.32], [3.627, 3.347, 5.945], [0.093, 6.413, 11.934], [1.548, 0.564, 9.818], [5.976, 8.555, 7.257], [4.214, 4.76, 5.346], [7.401, 4.099, 7.456], [2.982, 6.039, 14.404], [7.679, 8.632, 11.063], [3.808, 2.039, 9.492], [7.792, 4.926, 11.587], [0.366, 6.006, 8.757], [2.483, 10.335, 14.677], [2.83, 3.552, 13.722], [1.061, 9.615, 9.272], [9.277, 5.978, 8.382], [4.566, 9.791, 5.181], [4.319, 6.324, 5.841], [3.098, 8.834, 14.578], [0.546, 6.354, 10.335], [6.874, 4.392, 22.37], [9.461, 2.639, 23.469], [4.211, 9.641, 23.462], [5.463, 6.174, 19.858], [9.463, 9.638, 23.466], [8.314, 0.892, 23.894], [5.465, 6.14, 21.886], [2.743, 6.141, 22.081], [1.627, 4.392, 22.373], [8.025, 4.524, 18.298], [4.165, 7.719, 19.742], [10.156, 2.53, 19.848], [9.46, 6.137, 23.468], [5.505, 4.394, 23.845], [9.366, 7.788, 19.913], [1.345, 4.134, 20.073], [0.254, 7.894, 23.835], [1.207, 9.546, 18.248], [6.755, 6.195, 18.385], [1.627, 7.892, 22.365], [1.727, 6.13, 18.412], [8.313, 4.392, 23.897], [6.546, 9.573, 18.282], [0.254, 4.387, 23.843], [6.128, 3.466, 17.884], [1.274, 0.944, 20.148], [2.591, 8.118, 18.533], [2.183, 0.922, 18.106], [0.16, 1.756, 17.959], [6.876, 7.886, 22.367], [6.658, 7.942, 20.261], [2.74, 2.644, 22.085], [3.576, 2.316, 18.893], [4.154, 4.645, 19.756], [0.923, 7.246, 15.928], [0.216, 2.634, 21.887], [5.346, 2.868, 19.68], [7.995, 6.138, 22.075], [3.628, 10.038, 18.785], [5.462, 2.65, 21.885], [6.878, 0.892, 22.367], [2.74, 9.642, 22.073], [10.416, 9.608, 19.786], [5.503, 0.893, 23.834], [7.88, 0.671, 18.414], [5.276, 9.539, 19.768], [8.314, 7.884, 23.894], [9.916, 4.23, 17.079], [7.99, 2.643, 22.08], [3.064, 7.895, 23.892], [9.158, 0.728, 20.15], [4.211, 2.643, 23.471], [1.384, 7.916, 20.279], [1.625, 0.891, 22.367], [9.105, 9.623, 18.178], [3.064, 0.89, 23.892], [7.874, 1.03, 16.475], [0.213, 9.643, 21.881], [5.505, 7.892, 23.838], [7.931, 7.948, 18.324], [2.659, 4.273, 18.446], [3.063, 4.395, 23.902], [4.212, 6.142, 23.471], [0.12, 6.178, 19.706], [5.463, 9.637, 21.878], [9.461, 6.435, 17.782], [7.593, 1.248, 13.698], [9.39, 4.589, 19.853], [0.22, 6.137, 21.888], [8.341, 2.616, 18.813], [0.254, 0.886, 23.841], [7.987, 9.639, 22.085], [7.509, 3.801, 12.691], [9.115, 6.23, 14.813], [6.318, 7.733, 12.05], [2.005, 2.939, 16.989], [8.736, 0.826, 15.008], [9.336, 9.704, 14.606], [2.228, 0.33, 16.18], [0.316, 2.838, 16.445], [7.445, 6.62, 15.276], [4.0, 4.826, 16.969], [6.995, 7.742, 13.683], [3.542, 7.584, 16.902], [0.852, 4.592, 15.186], [6.507, 2.579, 13.457], [7.52, 4.916, 16.33], [9.59, 10.227, 12.139], [5.605, 4.424, 16.167], [10.125, 1.969, 15.089], [6.493, 5.954, 11.58], [6.672, 4.404, 20.267], [5.81, 5.929, 14.997], [4.43, 8.153, 11.901], [7.51, 7.906, 16.391], [10.258, 5.88, 16.129], [2.639, 7.392, 15.448]]}, "structure_after_r2SCAN": {"cell_angstrom": [10.5, 10.5, 29.0], "elements": "Si O Si O O Si Si O Si O O O O Si O Si O O O O Si O Si O O Si Si Si O O O O Si O O Si O O O Si O O O Si O Si O O O O O O O Si Si O O O O O O O Si Si Si O Si O O Si O O Hf Hf Hf Hf Hf O O O Hf Hf O Hf Hf O O O O O O Hf O O O O O O Hf Hf O Hf O O O O O O Hf O O O Hf O Hf O Hf Hf O O O O O Hf O Hf O O O O O Hf Hf O Hf Hf O O O O O O O O O O Nb O Ge O O Ge Ge O O O O Ge O O Nb O O O O O O Ge Ge", "tags": "1111001010010000000001011110000101010010101000101011001100011111111100112221222221112211211212121111121211121212221211212212121212211221211121221111111111111111111111111", "positions_angstrom": [[7.889, 5.154, 8.631], [2.567, 1.826, 11.768], [10.308, 9.254, 13.315], [0.06, 7.734, 12.688], [0.617, 8.298, 5.59], [5.634, 7.336, 8.27], [3.492, 2.077, 13.067], [6.863, 6.361, 8.72], [8.872, 9.638, 10.773], [8.092, 10.269, 7.666], [0.619, 5.64, 5.725], [4.914, 8.01, 9.532], [3.835, 1.949, 5.099], [0.667, 4.243, 6.555], [4.625, 6.351, 7.444], [8.202, 0.136, 6.071], [4.425, 3.103, 7.341], [7.179, 9.641, 5.26], [0.771, 4.534, 8.154], [8.822, 2.155, 8.3], [4.677, 1.736, 8.179], [5.033, 2.222, 12.497], [8.435, 2.931, 6.933], [2.27, 8.553, 9.838], [3.454, 0.769, 13.997], [1.925, 4.716, 13.974], [2.938, 1.034, 10.44], [1.352, 7.004, 6.186], [7.817, 1.752, 5.948], [5.42, 7.312, 5.098], [9.778, 3.491, 6.233], [10.092, 9.087, 9.833], [3.579, 0.453, 5.742], [5.699, 2.788, 14.95], [2.006, 3.444, 6.123], [3.777, 8.693, 10.494], [9.753, 10.49, 5.591], [1.272, 7.04, 7.819], [1.102, 5.242, 12.665], [5.799, 8.831, 5.664], [3.951, 10.278, 10.692], [2.869, 7.014, 5.637], [6.23, 0.797, 19.979], [7.788, 0.97, 8.714], [6.238, 1.427, 8.503], [0.658, 9.84, 6.087], [7.895, 4.327, 10.033], [2.009, 0.063, 5.533], [9.07, 5.667, 11.956], [0.725, 9.852, 7.696], [8.107, 0.441, 10.187], [1.171, 10.03, 13.657], [3.978, 0.544, 7.32], [3.627, 3.347, 5.945], [0.08, 6.264, 11.944], [1.541, 0.514, 9.811], [5.976, 8.555, 7.257], [4.214, 4.76, 5.346], [7.401, 4.099, 7.456], [2.969, 5.882, 14.384], [7.663, 8.542, 11.031], [3.802, 2.001, 9.496], [7.762, 4.812, 11.577], [0.366, 5.995, 8.761], [2.456, 10.167, 14.663], [2.843, 3.404, 13.733], [1.051, 9.568, 9.268], [9.275, 5.97, 8.388], [4.566, 9.791, 5.181], [4.319, 6.324, 5.841], [3.074, 8.67, 14.56], [0.544, 6.274, 10.346], [6.866, 4.21, 22.355], [9.454, 2.457, 23.454], [4.203, 9.459, 23.447], [5.472, 5.985, 19.85], [9.456, 9.456, 23.451], [8.307, 0.71, 23.879], [5.457, 5.958, 21.871], [2.735, 5.959, 22.066], [1.62, 4.21, 22.358], [8.018, 4.317, 18.268], [4.181, 7.532, 19.705], [10.141, 2.343, 19.843], [9.453, 5.955, 23.453], [5.497, 4.212, 23.83], [9.364, 7.593, 19.899], [1.34, 3.954, 20.055], [0.247, 7.712, 23.82], [1.209, 9.359, 18.239], [6.783, 6.001, 18.399], [1.62, 7.71, 22.35], [1.731, 5.941, 18.397], [8.305, 4.21, 23.882], [6.55, 9.381, 18.268], [0.246, 4.205, 23.828], [6.116, 3.269, 17.855], [1.269, 0.76, 20.129], [2.597, 7.936, 18.528], [2.187, 0.736, 18.098], [0.135, 1.56, 17.947], [6.869, 7.705, 22.352], [6.656, 7.76, 20.246], [2.732, 2.462, 22.07], [3.574, 2.133, 18.882], [4.159, 4.46, 19.736], [0.906, 7.066, 15.892], [0.208, 2.452, 21.872], [5.348, 2.683, 19.658], [7.987, 5.956, 22.06], [3.634, 9.856, 18.768], [5.454, 2.468, 21.871], [6.87, 0.71, 22.352], [2.732, 9.46, 22.059], [10.412, 9.416, 19.77], [5.496, 0.711, 23.819], [7.881, 0.478, 18.396], [5.281, 9.356, 19.752], [8.306, 7.702, 23.879], [9.874, 4.032, 17.034], [7.982, 2.461, 22.065], [3.056, 7.713, 23.877], [9.152, 0.534, 20.137], [4.203, 2.461, 23.456], [1.382, 7.731, 20.26], [1.617, 0.709, 22.352], [9.108, 9.434, 18.162], [3.056, 0.708, 23.878], [7.863, 0.832, 16.452], [0.205, 9.461, 21.866], [5.497, 7.71, 23.823], [7.93, 7.761, 18.305], [2.662, 4.092, 18.438], [3.056, 4.213, 23.887], [4.205, 5.96, 23.456], [0.117, 5.989, 19.681], [5.456, 9.455, 21.864], [9.482, 6.258, 17.749], [7.611, 1.096, 13.669], [9.386, 4.403, 19.82], [0.212, 5.955, 21.873], [8.325, 2.42, 18.807], [0.246, 0.705, 23.826], [7.979, 9.457, 22.07], [7.459, 3.644, 12.63], [9.094, 6.039, 14.79], [6.298, 7.639, 12.026], [1.984, 2.763, 16.99], [8.734, 0.653, 14.988], [9.308, 9.526, 14.588], [2.2, 0.152, 16.167], [0.301, 2.643, 16.444], [7.425, 6.436, 15.244], [3.998, 4.659, 16.957], [6.966, 7.608, 13.661], [3.524, 7.421, 16.876], [0.846, 4.415, 15.173], [6.5, 2.408, 13.431], [7.48, 4.751, 16.319], [9.58, 10.085, 12.127], [5.586, 4.236, 16.133], [10.127, 1.78, 15.073], [6.477, 5.854, 11.574], [6.667, 4.214, 20.254], [5.812, 5.716, 14.927], [4.398, 8.061, 11.894], [7.465, 7.702, 16.382], [10.248, 5.696, 16.103], [2.618, 7.228, 15.428]]}, "run_times": ["melt and quench of 2 cells with the learned potential PET-MAD, 64 runs (169 atoms): 3,325 to 6,371 s each on 4 vCPUs (AMD EPYC, Intel Xeon).", "r²SCAN relaxation, 128 runs (169 atoms): 109 to 1,990 s each on 16 vCPUs (AMD EPYC, Intel Xeon).", "HSE06 single point, 4 runs (169 atoms): 419 to 728 s each on 16 vCPUs (AMD EPYC, Intel Xeon)."]}